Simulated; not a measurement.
{"formula": "ZrCoZn11", "space_group": "C2/m", "property": "relaxed structure and formation energy", "method": {"name": "r²SCAN", "program": "dft", "known_error": "On magnetic metals in our tests, it missed measured formation enthalpies by 0.08 eV per atom and volumes by 2% on average. Its competing phases and elements may have used any of our builds. Put on one zero, their energies agreed within 0.13 meV per atom in nine of ten, but about one magnetic run in fifty ended in another state."}, "notes": ["A learned potential took the relaxation's first steps, and DFT finished it. No distortion of lower symmetry was looked for, except any that an order of spins or orbitals brings, so the crystal may be unstable against one.", "The hull is built from a list of measured and predicted phases of these elements, in the same method. Most of those were relaxed by a learned potential and then loosely by DFT, which in a few left the potential's cell as it was.", "In our tests the cohesive energies of 22 transition metals missed by 0.4 eV per atom on average, and a compound carries its elements' errors in proportion.", "The states at the Fermi level are averaged over about 0.1 eV.", "A label such as Zn1 counts that element's sites, in the structure's order.", "The formation energy is relative to ω-Zr (lower in r²SCAN than its usual form), ferromagnetic fcc Co (lower in r²SCAN than its usual form) and hcp Zn.", "Our list of phases has no other structure of this formula, so none was compared.", "r²SCAN puts the magnetic metals Cr, Fe and Co too low in energy beside many of their compounds, so one that has been made can seem unstable, most of all where that element is among its competing phases. In our tests, the formation energies of CoSb, Co₂P, Zr₂Co, HfCo₂, FeGe, FeSi and Cr₃Si lay about 0.1 to 0.2 eV per atom above measured ones, but those of Pt's alloys with Cr or Fe (CrPt₃, FePt, FePt₃ and Fe₃Pt) lay about as far below.", "r²SCAN can give a metal moments that are too large, or that the real one lacks, and can choose the wrong order."], "structure": {"cell": {"a": 5.014, "b": 12.246, "c": 6.517, "beta": 112.25}, "sites": [["Zr", "2a", 0, 0, 0], ["Co", "2c", 0, 0, 0.5], ["Zn", "2d", 0, 0.5, 0.5], ["Zn", "4e", 0.25, 0.25, 0], ["Zn", "8j", 0.1137, 0.395, 0.2158], ["Zn", "8j", 0.1609, 0.171, 0.356]], "relaxed_in": "r²SCAN", "before_relaxation": {"source": "a calculated one from the Alexandria database", "space_group": "C2/m", "cell": {"a": 5.087, "b": 12.389, "c": 6.594, "beta": 112.07}, "sites": [["Zr", "2a", 0, 0, 0], ["Co", "2c", 0, 0, 0.5], ["Zn", "2d", 0, 0.5, 0.5], ["Zn", "4e", 0.25, 0.25, 0], ["Zn", "8j", 0.1148, 0.3955, 0.2149], ["Zn", "8j", 0.1583, 0.1698, 0.3555]]}}, "values": {"formation_energy_eV_per_atom": -0.144, "energy_above_hull_meV_per_atom": 42, "cohesive_energy_eV_per_atom": 2.19, "band_gap_eV": 0.0, "states_at_fermi_level_per_eV_per_atom": 0.32, "unenhanced_sommerfeld_coefficient_mJ_per_K2_per_mol_of_atoms": 0.76, "density_g_per_cm3": 7.79, "volume_Å3_per_atom": 14.25, "magnetic_order": "ferromagnetic", "kind_of_order_is_decided_in_this_method": true, "net_moment_μB_per_formula_unit": 1.28, "dimensions_of_bonding": 3, "is_polar": false, "nearest_neighbours_Å": {"Co–Zn": 2.47, "Zn–Zn": 2.49, "Zr–Zn": 3.0}, "neighbours": {"Zr": "18 Zn at 3.00 to 3.31 Å and 2 Co at 3.26 Å", "Co": "10 Zn (4 at 2.47, 2 at 2.51 and 4 at 2.55 Å) and 2 Zr at 3.26 Å [icosahedron]", "Zn1": "8 Zn (4 at 2.49 and 4 at 2.64 Å), 2 Co at 2.51 Å and 2 Zr at 3.27 Å [icosahedron]", "Zn2": "10 Zn at 2.51 to 2.70 Å and 2 Zr at 3.31 Å [icosahedron]", "Zn3": "1 Co at 2.47 Å, 9 Zn at 2.49 to 2.87 Å and 2 Zr at 3.07 and 3.13 Å [distorted icosahedron]", "Zn4": "1 Co at 2.55 Å, 12 Zn at 2.61 to 3.20 Å and 1 Zr at 3.00 Å"}, "lowest_mixture_of_other_formulas": [{"formula": "ZrCo2Zn20", "space_group": "Fd-3m", "share_of_atoms": 0.837, "formation_energy_eV_per_atom": -0.161, "structure_is_from": "the Materials Project"}, {"formula": "ZrZn3", "space_group": "P6_3/mmc", "share_of_atoms": 0.158, "formation_energy_eV_per_atom": -0.322, "structure_is_from": "the Materials Project"}, {"formula": "Zr6Co23", "space_group": "Fm-3m", "share_of_atoms": 0.005, "formation_energy_eV_per_atom": -0.195, "structure_is_from": "the Materials Project"}], "energy_above_that_mixture_meV_per_atom": 42}, "run_times": {"relaxation_and_ground_state": ["The learned potential PET-OMat, first guess at the structure, which DFT may not use (13 atoms): 11 s on 4 vCPUs (Intel Xeon).", "r²SCAN single point, 2 runs (13 atoms): 22 s (48 k-points, spin-polarised) and 23 s (192 k-points, light settings) on 4 vCPUs (Intel Xeon).", "r²SCAN single point, 11 runs (spin-polarised): from 12 s (13 atoms, 192 k-points, light settings) to 2.0 min (52 atoms, 120 k-points) on 16 vCPUs, summing to 8.3 min.", "r²SCAN relaxation, 6 runs (spin-polarised): from 31 s (13 atoms, 480 k-points, 4 steps) to 4.2 min (26 atoms, 240 k-points, 4 steps) on 16 vCPUs, summing to 11 min.", "r²SCAN single point with band energies (13 atoms, 480 k-points, bands at 368 k-points, spin-polarised): 49 s on 16 vCPUs (AMD EPYC).", "Together these used 5.5 vCPU-hours."]}}